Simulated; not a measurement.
{"material": "amorphous SiO₂/largely crystalline HfO₂ with an oxide layer of 75% Ca and 25% Sc", "family": "dipole layers between amorphous silica and largely crystalline hafnia", "design": {"dopant": "Ca", "codopant": "Sc", "share": 25}, "added_cations_1e14_per_cm2": {"Ca": 5.44, "Sc": 1.81}, "method": "Learned potentials made this structure. NEP89 quenched the two films, and PET-MAD relaxed them, and then, with every mass set to 25 u, melted the middle of the stack at 5000 K, held it at 3200 K for 4.5 ps, cooled it to 1400 K in 9 ps and then to 100 K, and relaxed it. r²SCAN at 500 eV (PAW, Γ point, dipole correction) then relaxed it for up to 12 steps, towards 0.12 eV/Å. Atoms tagged 0 stayed where the potentials put them, and those tagged 2 moved as one body. The undoped stacks' and crystalline oxides' values were calculated beforehand in the DFT code, with the same PAW files. A threshold shift is the vacuum step of a blank, which is the same stack with a layer of HfO₂, less this stack's.", "check_against_measurements": "This method missed its check: for six elements, differences between mean shifts were 0.32 V off, where 0.25 was allowed and predicting no change gives 0.44. That supports a large change's direction, and not its size. The other quantities are unchecked. No measured shift was compared for Ca. Measured with Sc alone, in other stacks: −0.05 V for a whole film of its oxide, with fixed charge taken out (Adachi et al., ECS Transactions 11(4), 157, 2007).", "limits": "There is no silicon channel, gate metal or fixed charge, and the layer was put at the interface by hand. The potentials have no explicit long-range electrostatics. PET-MAD's energies favour large dipoles more than r²SCAN's do, so it probably exaggerates differences between layers. The slab's free faces can set its gap. The melt's height is fixed by an assumed volume for each oxide, which the added thickness mostly repeats.", "note": "This is one small glass. Its step scatters from glass to glass by 0.6 to 1.2 V, depending on the layer, so only the mean of many is a prediction. A state's shares are as the DFT code divides it among the atoms, and another division would give other shares.", "zero_of_the_shifts": "The blank only adds HfO₂ to HfO₂, which should shift nothing, yet its vacuum step lies 0.26 ± 0.05 V from that of the stack with no layer, for an unknown cause. So the zero of these shifts is unsure by about that much, and those from the blank were mostly more negative than the measured ones.", "threshold_shift_of_all_cells_V": {"mean": -0.64, "standard_error": 0.078, "cells": 128, "mean_from_the_stack_with_no_layer": -0.376}, "r2SCAN": {"vacuum_step_hafnia_less_silica_eV": -0.043, "slab_gap_eV": 3.46, "highest_filled_state_shares": {"O": 0.95, "Si": 0.0, "Hf": 0.05, "Ca": 0.0, "Sc": 0.0}, "lowest_empty_state_shares": {"O": 0.57, "Si": 0.07, "Hf": 0.15, "Ca": 0.15, "Sc": 0.05}, "threshold_shift_V": -0.841, "largest_force_left_eV_per_angstrom": 0.854, "dopants": {"Ca": {"effective_coordination_number": 4.54, "oxygen_bond_angstrom": 2.355, "share_of_its_oxygens_on_Si": 0.5, "share_of_its_oxygens_on_Hf": 0.59}, "Sc": {"effective_coordination_number": 5.01, "oxygen_bond_angstrom": 2.051, "share_of_its_oxygens_on_Si": 0.64, "share_of_its_oxygens_on_Hf": 0.55}}, "Si_O_Si_bridges": 41, "oxygens_on_one_Si": 14, "O_O_bonds": 0}, "structure_from_the_learned_potentials": {"cell_angstrom": [10.5, 10.5, 29.0], "elements": "O Si O O O O Si O O O Si O O Si O O Si Si Si O O Si O O O Si Si O Si O O O Si O O Si Si O O Si O Si O Si O O O O Si Si O O Si O O Si O O Si O O O O O O O Si O O O Si O O O Hf O O O O O Hf O O Hf O O Hf O O O Hf O O O Hf O O O Hf O Hf O O O O O O O O O O O Hf O O Hf Hf Hf O O Hf O O Hf Hf Hf Hf Hf Hf Hf O O O Hf Hf Hf O O O O O O Hf O Ca Ca Ca Sc O O O O Ca O Sc O Ca O O O Ca", "tags": "01001000101100110111010010110011010010011000100000010010000101110110111111221222111211221221211221211122211212222211212222212122211111112111121211111111111111111", "positions_angstrom": [[7.891, 5.193, 6.536], [8.521, 2.24, 11.548], [6.822, 0.282, 8.266], [1.609, 0.13, 8.217], [1.861, 2.125, 10.385], [0.536, 1.276, 6.095], [8.693, 3.921, 7.2], [8.406, 7.182, 8.238], [5.996, 9.532, 12.464], [0.491, 7.145, 8.13], [8.641, 4.816, 10.231], [7.876, 1.844, 10.087], [2.058, 3.404, 5.586], [9.74, 7.282, 9.176], [9.65, 6.096, 10.361], [7.027, 8.8, 10.045], [4.563, 2.6, 8.475], [4.612, 10.04, 11.767], [0.506, 8.008, 13.874], [7.083, 5.081, 10.494], [5.439, 8.671, 7.969], [2.157, 8.514, 11.33], [3.94, 5.146, 5.448], [1.858, 6.798, 5.857], [2.523, 4.967, 9.917], [4.308, 0.776, 6.146], [5.92, 5.914, 11.242], [1.562, 10.009, 11.263], [6.03, 9.64, 9.12], [7.02, 7.79, 6.063], [1.904, 8.488, 14.519], [4.184, 0.844, 12.572], [7.302, 1.797, 8.532], [9.882, 8.639, 9.904], [4.41, 7.724, 5.702], [0.564, 7.515, 6.534], [7.149, 8.71, 11.643], [9.622, 7.086, 5.906], [4.414, 2.258, 5.398], [2.75, 3.491, 10.643], [9.747, 1.315, 12.154], [1.221, 1.483, 9.019], [6.127, 2.892, 8.573], [3.434, 6.524, 6.184], [5.233, 5.206, 12.493], [3.928, 3.719, 7.52], [5.436, 10.142, 5.789], [4.317, 1.161, 7.738], [8.194, 6.815, 6.657], [3.628, 3.622, 5.931], [8.135, 2.38, 7.248], [1.124, 7.659, 12.275], [0.884, 2.815, 6.516], [3.536, 6.479, 7.793], [10.209, 1.172, 9.416], [1.424, 10.497, 6.595], [8.848, 4.271, 8.761], [2.868, 0.084, 5.858], [5.616, 8.594, 6.353], [9.169, 3.783, 11.396], [0.703, 9.109, 6.276], [6.718, 7.174, 12.001], [2.535, 3.669, 12.227], [4.9, 10.23, 10.162], [10.112, 3.799, 6.427], [4.165, 2.918, 10.04], [3.338, 6.332, 9.407], [1.507, 2.741, 8.032], [4.818, 6.36, 10.124], [2.484, 7.589, 10.027], [3.031, 8.272, 15.663], [3.654, 8.707, 12.03], [2.494, 8.934, 17.003], [1.415, 6.124, 17.728], [10.114, 0.668, 22.073], [8.367, 10.052, 21.786], [7.986, 1.367, 17.601], [6.615, 9.73, 23.598], [8.366, 7.328, 21.594], [8.362, 2.078, 21.587], [7.527, 2.264, 15.814], [10.091, 6.087, 19.977], [7.393, 2.008, 12.664], [4.864, 8.582, 23.175], [10.126, 0.906, 19.865], [5.719, 2.34, 14.955], [1.363, 8.584, 23.179], [1.363, 4.806, 21.789], [4.767, 0.71, 17.188], [4.864, 10.053, 21.784], [8.363, 3.329, 23.173], [7.133, 3.733, 19.33], [8.365, 4.803, 21.786], [4.927, 6.334, 17.827], [8.436, 2.298, 19.504], [3.115, 2.037, 23.542], [3.119, 7.288, 23.551], [5.116, 9.169, 18.769], [6.614, 5.917, 22.078], [2.932, 0.869, 19.966], [8.545, 7.399, 19.383], [9.223, 1.806, 14.885], [4.862, 4.805, 21.787], [6.611, 7.289, 23.546], [6.613, 2.037, 23.54], [3.14, 6.036, 19.914], [8.231, 6.214, 17.861], [4.86, 7.33, 21.591], [3.116, 1.334, 15.029], [4.862, 2.079, 21.586], [10.11, 2.036, 23.545], [1.363, 10.054, 21.786], [3.114, 0.668, 22.072], [1.361, 7.332, 21.596], [10.438, 6.549, 14.164], [6.563, 10.442, 18.238], [8.365, 8.582, 23.177], [3.186, 5.283, 17.246], [3.113, 9.73, 23.599], [1.36, 2.081, 21.589], [4.862, 3.329, 23.172], [10.116, 9.728, 23.602], [10.111, 7.286, 23.555], [1.312, 7.149, 19.453], [10.113, 5.919, 22.08], [1.365, 2.209, 19.397], [1.362, 3.332, 23.175], [6.616, 0.666, 22.071], [3.113, 5.92, 22.079], [8.643, 0.248, 13.803], [10.359, 8.425, 18.99], [10.113, 3.219, 18.799], [6.854, 0.825, 19.913], [6.546, 4.963, 17.961], [4.673, 7.34, 19.544], [3.348, 2.439, 16.739], [6.613, 4.478, 23.6], [6.578, 6.483, 19.875], [2.844, 8.537, 19.582], [4.844, 3.835, 17.284], [2.575, 4.007, 15.834], [10.113, 4.477, 23.602], [3.274, 10.126, 18.445], [3.112, 4.478, 23.602], [4.8, 7.132, 13.787], [10.028, 10.234, 17.893], [0.636, 5.342, 12.462], [4.915, 0.44, 14.994], [4.392, 8.968, 15.049], [1.834, 1.078, 17.699], [2.498, 3.518, 18.413], [3.412, 6.681, 15.621], [5.253, 2.955, 12.879], [7.732, 4.076, 16.51], [10.1, 10.284, 10.784], [7.94, 9.072, 18.316], [9.982, 4.933, 17.338], [7.13, 0.112, 15.08], [10.069, 9.334, 14.108], [8.486, 9.44, 12.083], [2.001, 1.416, 13.043]]}, "structure_after_r2SCAN": {"cell_angstrom": [10.5, 10.5, 29.0], "elements": "O Si O O O O Si O O O Si O O Si O O Si Si Si O O Si O O O Si Si O Si O O O Si O O Si Si O O Si O Si O Si O O O O Si Si O O Si O O Si O O Si O O O O O O O Si O O O Si O O O Hf O O O O O Hf O O Hf O O Hf O O O Hf O O O Hf O O O Hf O Hf O O O O O O O O O O O Hf O O Hf Hf Hf O O Hf O O Hf Hf Hf Hf Hf Hf Hf O O O Hf Hf Hf O O O O O O Hf O Ca Ca Ca Sc O O O O Ca O Sc O Ca O O O Ca", "tags": "01001000101100110111010010110011010010011000100000010010000101110110111111221222111211221221211221211122211212222211212222212122211111112111121211111111111111111", "positions_angstrom": [[7.891, 5.193, 6.536], [8.504, 2.286, 11.564], [6.822, 0.282, 8.266], [1.609, 0.13, 8.217], [1.801, 2.158, 10.399], [0.536, 1.276, 6.095], [8.693, 3.921, 7.2], [8.406, 7.182, 8.238], [6.07, 9.749, 12.348], [0.491, 7.145, 8.13], [8.63, 4.867, 10.243], [7.798, 1.772, 10.152], [2.058, 3.404, 5.586], [9.74, 7.282, 9.176], [9.61, 6.143, 10.329], [7.045, 8.826, 10.047], [4.563, 2.6, 8.475], [4.636, 10.124, 11.657], [0.725, 8.172, 13.983], [7.067, 5.182, 10.571], [5.439, 8.671, 7.969], [2.152, 8.556, 11.336], [3.94, 5.146, 5.448], [1.858, 6.798, 5.857], [2.551, 4.987, 9.859], [4.308, 0.776, 6.146], [5.907, 6.039, 11.329], [1.438, 10.007, 11.241], [6.03, 9.64, 9.12], [7.02, 7.79, 6.063], [2.023, 9.138, 14.307], [4.231, 0.96, 12.394], [7.302, 1.797, 8.532], [9.891, 8.669, 9.842], [4.41, 7.724, 5.702], [0.564, 7.515, 6.534], [7.186, 8.785, 11.65], [9.622, 7.086, 5.906], [4.414, 2.258, 5.398], [2.713, 3.521, 10.575], [9.708, 1.292, 12.09], [1.221, 1.483, 9.019], [6.127, 2.892, 8.573], [3.434, 6.524, 6.184], [5.204, 5.414, 12.621], [3.928, 3.719, 7.52], [5.436, 10.142, 5.789], [4.317, 1.161, 7.738], [8.194, 6.815, 6.657], [3.628, 3.622, 5.931], [8.135, 2.38, 7.248], [1.266, 7.69, 12.425], [0.884, 2.815, 6.516], [3.536, 6.479, 7.793], [10.179, 1.229, 9.33], [1.424, 10.497, 6.595], [8.848, 4.271, 8.761], [2.868, 0.084, 5.858], [5.616, 8.594, 6.353], [9.113, 3.77, 11.33], [0.703, 9.109, 6.276], [6.747, 7.283, 12.078], [2.632, 3.7, 12.17], [4.874, 10.267, 10.056], [10.112, 3.799, 6.427], [4.117, 2.899, 10.005], [3.339, 6.377, 9.418], [1.507, 2.741, 8.032], [4.802, 6.425, 10.174], [2.45, 7.604, 10.043], [3.245, 8.573, 15.252], [3.658, 8.854, 11.924], [2.838, 8.982, 16.759], [1.768, 6.484, 17.156], [10.527, 1.193, 21.331], [8.779, 10.577, 21.044], [8.139, 2.11, 16.911], [7.027, 10.255, 22.856], [8.778, 7.854, 20.852], [8.774, 2.604, 20.845], [7.783, 2.814, 15.092], [10.524, 6.71, 19.249], [7.527, 2.189, 12.869], [5.276, 9.108, 22.433], [10.492, 1.4, 19.127], [5.769, 2.72, 14.844], [1.776, 9.11, 22.437], [1.775, 5.331, 21.047], [4.989, 1.099, 16.675], [5.276, 10.578, 21.042], [8.776, 3.855, 22.431], [7.66, 4.349, 18.703], [8.777, 5.329, 21.045], [5.388, 6.933, 16.87], [8.809, 2.789, 18.788], [3.527, 2.562, 22.8], [3.531, 7.814, 22.809], [5.543, 9.644, 18.041], [7.026, 6.442, 21.336], [3.354, 1.43, 19.268], [8.988, 7.97, 18.658], [9.627, 1.727, 14.745], [5.274, 5.33, 21.045], [7.023, 7.814, 22.804], [7.025, 2.563, 22.798], [3.644, 6.501, 18.959], [8.615, 6.787, 17.115], [5.272, 7.855, 20.849], [3.402, 1.732, 14.568], [5.274, 2.604, 20.845], [10.523, 2.561, 22.804], [1.776, 10.579, 21.044], [3.526, 1.193, 21.33], [1.773, 7.857, 20.854], [11.03, 6.73, 14.644], [6.952, 10.935, 17.425], [8.778, 9.107, 22.435], [3.568, 5.724, 16.859], [3.525, 10.256, 22.857], [1.773, 2.606, 20.847], [5.275, 3.855, 22.43], [10.528, 10.254, 22.86], [10.524, 7.812, 22.813], [1.752, 7.782, 18.696], [10.526, 6.445, 21.338], [1.675, 2.644, 18.679], [1.774, 3.857, 22.433], [7.028, 1.192, 21.329], [3.525, 6.445, 21.337], [8.788, 0.263, 13.794], [10.802, 9.0, 18.189], [10.501, 3.671, 17.981], [7.278, 1.318, 19.154], [6.988, 5.504, 17.35], [5.134, 7.882, 18.807], [3.946, 2.878, 16.18], [7.025, 5.003, 22.858], [6.979, 6.989, 19.102], [3.37, 9.053, 19.197], [5.294, 4.373, 16.888], [3.246, 4.441, 15.107], [10.525, 5.002, 22.861], [3.618, 10.567, 17.901], [3.524, 5.003, 22.86], [5.637, 7.006, 14.487], [10.457, 10.803, 17.036], [2.186, 5.537, 13.447], [5.133, 0.653, 14.539], [4.664, 9.212, 14.801], [2.122, 1.388, 17.091], [2.892, 3.91, 17.685], [3.442, 6.978, 14.973], [4.717, 3.265, 12.995], [7.913, 4.688, 15.595], [10.0, 10.325, 10.673], [8.382, 9.629, 17.586], [10.353, 5.531, 16.559], [7.208, 0.374, 15.052], [10.05, 9.274, 14.241], [8.564, 9.432, 12.089], [1.964, 1.29, 12.923]]}, "run_times": ["melt and quench of 2 cells with the learned potential PET-MAD, 64 runs (161 atoms): 2,062 to 7,058 s each on 4 vCPUs (AMD EPYC, Intel Xeon).", "r²SCAN relaxation, 128 runs (161 atoms): 92 to 856 s each on 16 vCPUs (AMD EPYC, Intel Xeon).", "HSE06 single point, 4 runs (161 atoms): 427 to 442 s each on 16 vCPUs (AMD EPYC)."]}